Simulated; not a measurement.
{"formula": "C16H22O10Pb2", "space_group": "P-1", "property": "band gap", "method": {"name": "HSE06, without phonons or spin–orbit coupling, but for the values that name the coupling", "program": "dft", "known_error": "In our tests on 56 compounds of Tl, Pb or Bi, HSE06 without spin–orbit coupling missed the measured gap by 0.5 eV on average, and was usually too wide."}, "notes": ["The change that spin–orbit coupling makes to the gap is from HSE06 made self-consistent with it.", "In our tests on 16 gaps under 4 eV, HSE06 with the coupling was 0.2 eV narrower than measured on average, and it can be 1 eV narrower in an ionic crystal.", "Coordinates of k are in the reciprocal axes of the conventional cell."], "structure": {"cell": {"a": 7.42, "b": 7.448, "c": 10.014, "alpha": 93.65, "beta": 100.36, "gamma": 115.95}, "sites": [["Pb", "2i", 0.2078, 0.3639, 0.0552], ["H", "2i", 0.0616, 0.9761, 0.4152], ["H", "2i", 0.0385, 0.1666, 0.3295], ["H", "2i", 0.1273, 0.6185, 0.3261], ["H", "2i", 0.1315, 0.6677, 0.5024], ["H", "2i", 0.272, 0.1492, 0.3519], ["H", "2i", 0.2509, 0.471, 0.6415], ["H", "2i", 0.2815, 0.837, 0.7267], ["H", "2i", 0.3198, 0.845, 0.4273], ["H", "2i", 0.3254, 0.985, 0.8844], ["H", "2i", 0.3646, 0.2689, 0.7561], ["H", "2i", 0.467, 0.0431, 0.1633], ["C", "2i", 0.019, 0.9215, 0.1971], ["C", "2i", 0.1053, 0.0615, 0.3321], ["C", "2i", 0.2281, 0.6839, 0.4292], ["C", "2i", 0.3127, 0.6985, 0.903], ["C", "2i", 0.36, 0.4848, 0.5787], ["C", "2i", 0.3654, 0.5868, 0.4663], ["C", "2i", 0.3691, 0.8811, 0.8335], ["C", "2i", 0.492, 0.3984, 0.6122], ["O", "2i", 0.1216, 0.9471, 0.1073], ["O", "2i", 0.1274, 0.5936, 0.9101], ["O", "2i", 0.165, 0.222, 0.8247], ["O", "2i", 0.4492, 0.6488, 0.9563], ["O", "2i", 0.4904, 0.2986, 0.7219]], "relaxed_in": "r²SCAN+rVV10", "starting_structure": "a measured one from the Crystallography Open Database"}, "values": {"band_gap_eV": 4.53, "gap_type": "indirect, but nearly direct", "valence_top_at": "Γ", "conduction_bottom_at": "zone-boundary point k = (0, 0.5, 0)", "least_direct_gap_eV": 4.55, "least_direct_gap_at": "zone-boundary point k = (0, 0.5, 0)", "band_gap_with_spin_orbit_eV": 4.14, "least_direct_gap_with_spin_orbit_eV": 4.16}, "ground_state": {"method": "r²SCAN+rVV10", "program": "dft", "energy_above_hull_meV_per_atom": 100, "band_gap_eV": 3.69, "band_gap_with_spin_orbit_eV": 3.34, "magnetic_order": "none"}, "run_times": {"this_property": ["HSE06 single point with band energies, 2 runs (50 atoms): 13 s (12 k-points, bands at 1 k-point) and 72 s (18 k-points, bands at 8 k-points) on 16 vCPUs.", "HSE06+SOC single point with band energies (50 atoms, 12 k-points, bands at 1 k-point): 2.2 min on 32 vCPUs (Intel Xeon).", "Together these used 95 vCPU-minutes."]}}